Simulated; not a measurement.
{"material": "amorphous SiO₂/largely crystalline HfO₂ with an oxide layer of 50% Ba and 50% Y", "family": "dipole layers between amorphous silica and largely crystalline hafnia", "design": {"dopant": "Y", "codopant": "Ba", "share": 50}, "added_cations_1e14_per_cm2": {"Ba": 3.63, "Y": 3.63}, "method": "Learned potentials made this structure. NEP89 quenched the two films, and PET-MAD relaxed them, and then, with every mass set to 25 u, melted the middle of the stack at 5000 K, held it at 3200 K for 4.5 ps, cooled it to 1400 K in 9 ps and then to 100 K, and relaxed it. r²SCAN at 500 eV (PAW, Γ point, dipole correction) then relaxed it for up to 12 steps, towards 0.12 eV/Å. Atoms tagged 0 stayed where the potentials put them, and those tagged 2 moved as one body. The undoped stacks' and crystalline oxides' values were calculated beforehand in the DFT code, with the same PAW files. A threshold shift is the vacuum step of a blank, which is the same stack with a layer of HfO₂, less this stack's.", "check_against_measurements": "This method missed its check: for six elements, differences between mean shifts were 0.32 V off, where 0.25 was allowed and predicting no change gives 0.44. That supports a large change's direction, and not its size. The other quantities are unchecked. No measured shift was compared for Ba. Measured with Y alone, in other stacks: −0.14 V for 0.1 nm of its oxide, and −0.22 V for 0.7 nm (Zheng et al., IEEE Transactions on Electron Devices, 2022).", "limits": "There is no silicon channel, gate metal or fixed charge, and the layer was put at the interface by hand. The potentials have no explicit long-range electrostatics. PET-MAD's energies favour large dipoles more than r²SCAN's do, so it probably exaggerates differences between layers. The slab's free faces can set its gap. The melt's height is fixed by an assumed volume for each oxide, which the added thickness mostly repeats.", "note": "This is one small glass. Its step scatters from glass to glass by 0.6 to 1.2 V, depending on the layer, so only the mean of many is a prediction. A state's shares are as the DFT code divides it among the atoms, and another division would give other shares.", "zero_of_the_shifts": "The blank only adds HfO₂ to HfO₂, which should shift nothing, yet its vacuum step lies 0.26 ± 0.05 V from that of the stack with no layer, for an unknown cause. So the zero of these shifts is unsure by about that much, and those from the blank were mostly more negative than the measured ones.", "threshold_shift_of_all_cells_V": {"mean": -1.091, "standard_error": 0.063, "cells": 128, "mean_from_the_stack_with_no_layer": -0.827}, "r2SCAN": {"vacuum_step_hafnia_less_silica_eV": -1.017, "slab_gap_eV": 3.858, "highest_filled_state_shares": {"O": 0.95, "Si": 0.02, "Hf": 0.0, "Y": 0.0, "Ba": 0.02}, "lowest_empty_state_shares": {"O": 0.39, "Si": 0.0, "Hf": 0.61, "Y": 0.0, "Ba": 0.0}, "threshold_shift_V": -0.572, "largest_force_left_eV_per_angstrom": 0.105, "dopants": {"Ba": {"effective_coordination_number": 5.65, "oxygen_bond_angstrom": 2.758, "share_of_its_oxygens_on_Si": 0.62, "share_of_its_oxygens_on_Hf": 0.43}, "Y": {"effective_coordination_number": 5.07, "oxygen_bond_angstrom": 2.207, "share_of_its_oxygens_on_Si": 0.67, "share_of_its_oxygens_on_Hf": 0.43}}, "Si_O_Si_bridges": 40, "oxygens_on_one_Si": 16, "O_O_bonds": 0}, "structure_from_the_learned_potentials": {"cell_angstrom": [10.5, 10.5, 30.0], "elements": "O Si O O Si O O O O O O O Si Si O O Si Si O O Si O O O O O O Si Si O Si Si O Si Si Si O Si O O O Si Si O O O O O Si Si O O Si Si O O O O O O Si O O O O Si O O O O Si O O O O Hf O O Hf O O O O O O O Hf O O O O O O Hf O O O O Hf O O O Hf Hf O O Hf Hf O O O O O O O O Hf O Hf O Hf Hf O Hf O Hf O Hf O Hf Hf O Hf O O Hf O Hf Hf O O Hf O Hf O Y Y O O O Ba O Ba O O Y O Y O Ba O Ba", "tags": "111010100010011100000100100111111011000101011111000100100001010010110010122222112211112221212122112212111122211111121222122221212111212122211211111111111111111111", "positions_angstrom": [[1.717, 4.746, 10.359], [0.051, 6.157, 16.056], [0.913, 2.589, 11.782], [10.174, 3.996, 5.443], [7.119, 2.208, 14.653], [6.128, 1.006, 5.921], [5.446, 0.438, 12.539], [4.032, 7.667, 8.544], [0.287, 7.834, 7.759], [8.171, 8.088, 8.108], [6.695, 3.769, 14.404], [9.475, 1.37, 5.834], [5.433, 10.312, 6.815], [2.982, 3.967, 9.668], [9.943, 8.629, 10.099], [7.847, 1.09, 10.052], [9.619, 8.668, 8.508], [2.504, 10.096, 7.076], [2.319, 4.42, 5.821], [2.261, 8.677, 6.274], [0.765, 8.012, 6.214], [6.908, 6.834, 10.167], [1.303, 0.606, 6.704], [10.314, 9.224, 5.603], [9.538, 9.687, 12.476], [5.412, 8.695, 6.497], [7.575, 3.194, 5.745], [2.621, 7.87, 12.232], [4.611, 0.628, 11.194], [4.19, 4.535, 10.607], [6.775, 7.096, 11.78], [1.837, 1.527, 10.969], [9.876, 3.945, 10.052], [4.936, 7.294, 7.24], [4.102, 5.28, 12.089], [0.499, 4.09, 11.229], [6.409, 2.52, 8.047], [6.594, 1.3, 9.108], [6.242, 6.45, 7.687], [5.378, 1.684, 10.219], [8.523, 5.543, 8.667], [0.144, 9.368, 11.393], [10.264, 0.127, 6.488], [5.612, 1.487, 14.957], [2.457, 2.386, 9.704], [3.457, 8.812, 13.196], [5.47, 6.166, 12.194], [6.665, 8.622, 12.078], [9.132, 2.937, 6.151], [0.816, 5.0, 6.075], [6.099, 10.469, 8.298], [2.692, 8.052, 10.626], [6.217, 2.586, 6.422], [9.75, 4.507, 8.54], [0.994, 8.232, 12.3], [9.269, 3.171, 7.755], [0.504, 5.069, 7.673], [4.152, 6.164, 6.363], [0.719, 6.55, 5.511], [4.535, 9.759, 10.327], [3.755, 4.588, 6.594], [2.87, 6.289, 12.416], [2.544, 9.824, 8.669], [3.454, 4.271, 8.158], [0.975, 0.156, 10.826], [7.463, 6.754, 8.68], [4.093, 4.1, 13.129], [10.331, 4.813, 12.455], [3.888, 0.28, 6.674], [4.923, 3.544, 6.095], [3.499, 8.835, 9.523], [9.679, 10.195, 7.95], [1.628, 8.056, 20.023], [2.736, 2.461, 22.537], [0.01, 2.453, 22.732], [4.14, 7.703, 23.027], [2.768, 0.704, 24.488], [8.019, 0.705, 24.489], [2.548, 1.238, 17.084], [6.769, 7.931, 20.433], [0.004, 5.95, 22.736], [8.014, 4.204, 24.503], [3.512, 2.518, 18.455], [6.141, 5.609, 19.523], [7.854, 1.788, 13.235], [8.093, 1.828, 15.852], [9.386, 4.2, 23.028], [2.764, 4.202, 24.498], [0.329, 0.698, 24.547], [6.002, 9.098, 14.993], [2.727, 5.947, 22.54], [8.714, 4.182, 20.767], [7.977, 5.948, 22.542], [7.827, 6.068, 20.433], [7.986, 2.464, 22.542], [0.01, 9.448, 22.728], [5.13, 4.502, 16.805], [3.991, 7.668, 20.945], [1.477, 2.452, 24.12], [8.016, 7.701, 24.493], [3.75, 6.114, 18.75], [5.575, 7.708, 24.557], [5.312, 7.549, 19.041], [10.405, 0.853, 18.99], [2.524, 2.574, 15.706], [8.897, 2.204, 18.753], [4.14, 4.204, 23.027], [6.728, 2.456, 24.124], [5.256, 9.452, 22.736], [6.916, 0.378, 19.915], [9.316, 0.69, 20.927], [6.146, 2.976, 19.477], [9.278, 7.632, 20.918], [3.551, 4.195, 20.668], [9.527, 9.44, 18.928], [0.325, 7.701, 24.552], [4.841, 4.245, 18.69], [5.58, 0.704, 24.55], [9.392, 7.699, 23.024], [5.572, 4.204, 24.556], [8.112, 9.446, 20.466], [4.145, 0.706, 23.024], [2.764, 7.701, 24.495], [6.724, 5.953, 24.128], [5.261, 2.456, 22.734], [7.689, 2.229, 20.349], [5.253, 5.956, 22.741], [3.064, 9.495, 20.304], [2.734, 9.451, 22.539], [2.621, 6.154, 20.383], [10.441, 7.498, 19.038], [9.126, 6.617, 15.356], [1.476, 9.448, 24.12], [1.919, 0.38, 19.288], [7.986, 9.451, 22.54], [2.711, 2.313, 20.318], [0.322, 4.2, 24.554], [9.396, 0.7, 23.022], [6.726, 9.453, 24.122], [3.864, 0.771, 20.971], [0.866, 5.652, 19.682], [1.472, 5.948, 24.124], [8.911, 6.135, 18.788], [4.614, 10.099, 14.305], [0.475, 7.251, 17.193], [10.008, 6.776, 13.356], [10.028, 4.168, 18.784], [1.011, 6.128, 14.766], [10.411, 4.66, 16.721], [0.833, 2.613, 19.789], [6.442, 0.063, 17.227], [6.433, 7.945, 17.58], [7.31, 3.872, 11.771], [7.979, 6.348, 12.544], [3.167, 1.101, 11.77], [7.632, 0.016, 11.996], [0.552, 1.11, 17.114], [4.454, 3.418, 15.07], [3.576, 10.46, 16.02], [6.635, 6.568, 15.478], [4.328, 9.311, 18.857], [10.417, 2.751, 14.953]]}, "structure_after_r2SCAN": {"cell_angstrom": [10.5, 10.5, 30.0], "elements": "O Si O O Si O O O O O O O Si Si O O Si Si O O Si O O O O O O Si Si O Si Si O Si Si Si O Si O O O Si Si O O O O O Si Si O O Si Si O O O O O O Si O O O O Si O O O O Si O O O O Hf O O Hf O O O O O O O Hf O O O O O O Hf O O O O Hf O O O Hf Hf O O Hf Hf O O O O O O O O Hf O Hf O Hf Hf O Hf O Hf O Hf O Hf Hf O Hf O O Hf O Hf Hf O O Hf O Hf O Y Y O O O Ba O Ba O O Y O Y O Ba O Ba", "tags": "111010100010011100000100100111111011000101011111000100100001010010110010122222112211112221212122112212111122211111121222122221212111212122211211111111111111111111", "positions_angstrom": [[1.727, 4.755, 10.358], [0.169, 6.085, 16.111], [0.94, 2.588, 11.768], [10.174, 3.996, 5.443], [7.257, 2.184, 14.666], [6.128, 1.006, 5.921], [5.489, 0.452, 12.544], [4.032, 7.667, 8.544], [0.287, 7.834, 7.759], [8.171, 8.088, 8.108], [6.805, 3.744, 14.454], [9.475, 1.37, 5.834], [5.433, 10.312, 6.815], [3.005, 3.978, 9.683], [9.951, 8.645, 10.105], [7.867, 1.113, 10.031], [9.619, 8.668, 8.508], [2.504, 10.096, 7.076], [2.319, 4.42, 5.821], [2.261, 8.677, 6.274], [0.765, 8.012, 6.214], [6.937, 6.768, 10.181], [1.303, 0.606, 6.704], [10.314, 9.224, 5.603], [9.596, 9.759, 12.485], [5.412, 8.695, 6.497], [7.575, 3.194, 5.745], [2.65, 7.9, 12.241], [4.632, 0.627, 11.211], [4.188, 4.529, 10.668], [6.814, 7.119, 11.78], [1.874, 1.529, 10.96], [9.89, 3.948, 10.05], [4.936, 7.294, 7.24], [4.14, 5.304, 12.145], [0.516, 4.086, 11.223], [6.409, 2.52, 8.047], [6.594, 1.3, 9.108], [6.242, 6.45, 7.687], [5.385, 1.676, 10.218], [8.523, 5.543, 8.667], [0.172, 9.378, 11.396], [10.264, 0.127, 6.488], [5.766, 1.437, 14.973], [2.485, 2.395, 9.698], [3.48, 8.866, 13.19], [5.507, 6.197, 12.216], [6.704, 8.664, 11.953], [9.132, 2.937, 6.151], [0.816, 5.0, 6.075], [6.099, 10.469, 8.298], [2.702, 8.049, 10.631], [6.217, 2.586, 6.422], [9.75, 4.507, 8.54], [1.014, 8.237, 12.314], [9.269, 3.171, 7.755], [0.504, 5.069, 7.673], [4.152, 6.164, 6.363], [0.719, 6.55, 5.511], [4.529, 9.765, 10.339], [3.755, 4.588, 6.594], [2.908, 6.321, 12.446], [2.544, 9.824, 8.669], [3.454, 4.271, 8.158], [1.034, 0.144, 10.821], [7.463, 6.754, 8.68], [4.156, 4.171, 13.24], [10.341, 4.806, 12.451], [3.888, 0.28, 6.674], [4.923, 3.544, 6.095], [3.502, 8.839, 9.525], [9.679, 10.195, 7.95], [1.808, 7.975, 20.079], [2.871, 2.374, 22.62], [0.146, 2.366, 22.814], [4.276, 7.616, 23.11], [2.904, 0.617, 24.571], [8.155, 0.618, 24.571], [2.74, 1.137, 17.175], [6.953, 7.87, 20.415], [0.139, 5.862, 22.819], [8.149, 4.117, 24.585], [3.682, 2.442, 18.539], [6.294, 5.534, 19.605], [7.946, 1.806, 13.22], [8.254, 1.788, 15.839], [9.522, 4.113, 23.11], [2.899, 4.114, 24.58], [0.465, 0.611, 24.629], [6.146, 9.038, 14.912], [2.863, 5.86, 22.622], [8.883, 4.099, 20.839], [8.113, 5.86, 22.624], [7.984, 5.986, 20.505], [8.122, 2.376, 22.624], [0.146, 9.361, 22.811], [5.284, 4.405, 16.888], [4.165, 7.581, 21.019], [1.613, 2.365, 24.202], [8.152, 7.614, 24.575], [3.899, 6.016, 18.824], [5.711, 7.62, 24.64], [5.467, 7.453, 19.066], [10.585, 0.776, 19.068], [2.701, 2.466, 15.791], [9.078, 2.123, 18.818], [4.275, 4.117, 23.109], [6.864, 2.368, 24.207], [5.392, 9.365, 22.818], [7.116, 0.299, 19.94], [9.488, 0.609, 21.008], [6.325, 2.917, 19.58], [9.44, 7.551, 20.997], [3.718, 4.108, 20.758], [9.71, 9.359, 19.004], [0.461, 7.614, 24.634], [4.999, 4.158, 18.776], [5.715, 0.617, 24.632], [9.527, 7.612, 23.107], [5.708, 4.117, 24.638], [8.291, 9.371, 20.538], [4.281, 0.619, 23.106], [2.9, 7.613, 24.577], [6.859, 5.866, 24.21], [5.396, 2.369, 22.817], [7.867, 2.149, 20.415], [5.389, 5.868, 22.823], [3.249, 9.406, 20.376], [2.87, 9.364, 22.621], [2.787, 6.073, 20.462], [10.61, 7.412, 19.113], [9.239, 6.564, 15.429], [1.612, 9.361, 24.202], [2.094, 0.303, 19.371], [8.122, 9.364, 22.622], [2.878, 2.226, 20.406], [0.458, 4.112, 24.636], [9.532, 0.613, 23.104], [6.862, 9.365, 24.204], [4.026, 0.682, 21.055], [1.03, 5.577, 19.762], [1.608, 5.861, 24.206], [9.072, 6.054, 18.869], [4.742, 10.064, 14.324], [0.625, 7.159, 17.258], [10.079, 6.741, 13.415], [10.197, 4.095, 18.856], [1.104, 6.072, 14.797], [10.541, 4.586, 16.767], [1.003, 2.533, 19.877], [6.664, -0.076, 17.214], [6.527, 7.818, 17.556], [7.393, 3.903, 11.807], [8.01, 6.419, 12.606], [3.2, 1.134, 11.784], [7.685, 0.048, 11.975], [0.742, 1.034, 17.194], [4.588, 3.373, 15.139], [3.785, 10.39, 16.091], [6.73, 6.459, 15.453], [4.495, 9.228, 18.92], [10.607, 2.662, 15.018]]}, "run_times": ["melt and quench of 2 cells with the learned potential PET-MAD, 64 runs (162 atoms): 2,029 to 4,530 s each on 4 vCPUs (AMD EPYC, Intel Xeon).", "r²SCAN relaxation, 128 runs (162 atoms): 105 to 1,453 s each on 16 vCPUs (AMD EPYC, Intel Xeon).", "HSE06 single point, 4 runs (162 atoms): 361 to 460 s each on 16 vCPUs (AMD EPYC)."]}